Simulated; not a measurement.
{"formula": "As2S3", "space_group": "P-1", "property": "point defect", "of": {"defect": "S on As's site", "site": ["As", "2i", 0.1881, 0.8271, 0.1626]}, "method": {"name": "HSE06 supercell at one k-point, with the atoms held where r²SCAN+rVV10 left them after a search in PBEsol, and corrected for its size", "program": "VASP 6.6.1, with our DFT code for the band gap and the permittivities, and pydefect 0.10.1 for the correction", "known_error": "This sort of defect wasn't checked systematically, but donors' levels deeper than 0.1 eV were 0.3 eV from measured ones on average, and anion vacancies' 0.5 eV; it binds localised holes less deeply than our study in r²SCAN, by up to 2 eV in the widest gaps."}, "notes": ["Charges from +1 to −1 were calculated, in a supercell of 60 atoms whose images lie 10.5 Å apart. There, at one mean-value k-point, away from Γ, VASP relaxed twelve defect structures with PBEsol, and then, with r²SCAN+rVV10, the best at each charge that the defect held. A relaxation stops, often at its first step in the second functional, once it is predicted to gain under 4 meV more in the first or 8 meV in the second, and that gain is counted. One that runs out of steps may have up to 50 meV left. The size correction (after Kumagai and Oba) uses a static permittivity of 5.6 to 9.5 by axis. Of three sites it is on the one that is lowest at a charge of +1, by 0.00 and 0.01 eV in PBEsol. Its other charges were started only there, and on another site its levels may differ. Of the four sites that As has, only three were calculated.", "Only the nearest neighbours are listed, so longer bonds may be left out.", "The remaining notes are on the crystal's structure and ground state.", "A real form can lie above another if it is made at high pressure or temperature. DFT can also misrank two forms, as r²SCAN puts rutile above anatase, and hcp Co above bcc.", "The gap in r²SCAN+rVV10 is typically 20 to 30% too narrow, by our tests."], "caution": "Some of these results are doubtful; see the notes after them.", "structure": {"cell": {"a": 5.759, "b": 8.807, "c": 10.266, "alpha": 77.9, "beta": 76.19, "gamma": 89.85}, "sites": [["As", "2i", 0.0648, 0.1369, 0.3318], ["As", "2i", 0.1881, 0.8271, 0.1626], ["As", "2i", 0.3766, 0.6764, 0.8339], ["As", "2i", 0.3911, 0.3616, 0.6723], ["S", "2i", 0.0543, 0.2759, 0.6262], ["S", "2i", 0.0985, 0.0804, 0.1213], ["S", "2i", 0.2475, 0.4236, 0.881], ["S", "2i", 0.2427, 0.3802, 0.2523], ["S", "2i", 0.311, 0.7761, 0.6228], ["S", "2i", 0.4986, 0.1182, 0.7556]], "relaxed_in": "r²SCAN+rVV10", "starting_structure": "a measured one from the Crystallography Open Database"}, "values": {"host_band_gap_eV": 2.64, "stable_charges": [1, -1], "further_charges_may_be_stable": true, "transition_levels": [{"charges": "+1/-1", "above_valence_band_eV": 1.1, "below_conduction_band_eV": 1.53}]}, "ground_state": {"method": "r²SCAN+rVV10", "program": "our DFT code", "energy_above_hull_meV_per_atom": 6, "magnetic_order": "none"}, "notes_on_the_results": {"notes": ["VASP then ran HSE06 on four of the defect's structures and on the perfect cell, with the atoms held. Those are the states that were stable in r²SCAN or might become so, and the hybrid hasn't tested any other charge. The valence-band top is the perfect cell's highest level, moved by r²SCAN's step from its k-point to the true top, and the gap of 2.6 eV is HSE06's by our DFT code.", "As the Fermi level rises through the gap, the defect's charge goes from +1 to −1. (+1/−1) lies 1.10 eV above the valence-band top and 1.53 eV below the conduction-band bottom. It takes more than one electron at once, but there the charge 0 lies 0.08 eV higher, so near that a negative U isn't shown.", "Counting from the valence-band top, the study from r²SCAN+rVV10's energies, in the same gap, has (+1/0) unsettled at 0.95 eV; (0/−1) at 1.18 eV. That study's energy at a charge of 0 isn't plain r²SCAN's, whose self-interaction tends to spread a carrier. The trapped hole's energy is taken from its orbital, as calculated in the same structure without that carrier.", "At a charge of +1, it has 3 S at 2.05 to 2.10 Å, where As had 3 S at 2.26 to 2.28 Å, and lies 0.3 Å off the site. At a charge of −1, it has 2 S at 2.04 Å, where As had 3 S at 2.26 to 2.28 Å (of which 1 S is now 3.33 Å away), and lies 0.7 Å off the site, and one As atom has moved 1.2 Å towards the defect's site.", "With self-interaction taken out, the study in r²SCAN traps a hole 1.18 eV from the valence-band top, at a charge of 0. Methods can differ by half an eV or more on such a carrier, even on one structure.", "At a charge of +1 at least one starting structure didn't settle, or rearranged the whole cell, and is left out.", "HSE06 often makes so wide a gap too narrow, by a few tenths of an eV or, in the widest, by over 2 eV, so levels may lie further from one edge or both than is given, and one just inside the true gap may be missed.", "The remaining notes are on the crystal's structure and ground state.", "The crystal lies 6 meV per atom above another structure of this formula, a measured one (COD 9008211) in space group P2_1/c."]}, "run_times": {"this_property": ["Our DFT code, r²SCAN single point (20 atoms, 24 k-points): 14 s on 4 vCPUs (AMD EPYC).", "Our DFT code, r²SCAN single point (20 atoms, 84 k-points): 11 s on 16 vCPUs (AMD EPYC).", "Our DFT code, r²SCAN single point with band energies, 4 runs (20 atoms): from 8 s (24 k-points, bands at 30 k-points) to 17 s (24 k-points, bands at 85 k-points) on 16 vCPUs (AMD EPYC), summing to 44 s.", "Our DFT code, HSE06 single point with band energies (20 atoms, 24 k-points, bands at 3 k-points): 2.2 min on 32 vCPUs (AMD EPYC).", "Our DFT code, r²SCAN DFPT Γ-point phonons, permittivity and Born charges with their ground state (20 atoms, 36 k-points, further k-points of its own for the field's response): 1.7 min on 16 vCPUs (AMD EPYC).", "pydefect, finite-size charge corrections, 21 runs: 2 to 3 s each on 4 vCPUs (Intel Xeon), summing to 47 s.", "Its runs, timed or not, include those on the perfect crystal, and the semilocal search for the defect's structures."]}}